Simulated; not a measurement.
{"material": "amorphous Zr₅₄Hf₄₆ oxynitride with 42% N", "family": "amorphous high-κ oxides", "design": {"base": "Hf", "second": "Zr", "second_percent": 54, "third": null, "third_percent": 0, "fourth": null, "fourth_percent": 0, "nitrogen": 42}, "nominal_atomic_percent": {"Hf": 17.34, "N": 26.17, "O": 36.14, "Zr": 20.36}, "method": "One cell of this glass, which learned potentials quenched from the melt and DFT then relaxed. One cell's values scatter about the glass's. Springs kept the hot anions from pairing. So fast a quench leaves more disorder than a real glass has, and the composition may really crystallise or unmix. VASP then calculated the cells in r²SCAN+rVV10 at one k-point, without spin. A cell counts as relaxed if no force is over 0.15 eV/Å. A learned potential proposes how the ions follow a strain or a field, and directions in which it slides are pinned. That can leave one cell's modulus a fifth too high. The moduli are Voigt's averages, an upper bound. Neighbours are counted within 1.32 times the cation's usual distance to its three nearest anions, and their means are over the cations. The mean bond length averages each kind of bond's median. The formation energy is from the elements' crystals and molecules, whose runs had their own cutoff and k-meshes, with no correction. The electrons' responses are plain r²SCAN's. The spectrum is of independent electrons on a finer mesh, with the empty bands raised by HSE06's shift. Tauc's line is fitted where α is 30,000 to 200,000 per cm, and no gap is given where it ends well below the cells' lowest transitions. The index is at 633 nm, from ε∞ in a finite field, with that spectrum's dispersion.", "check_against_measurements": {"summary": "Against measurements on dense films and bulk glasses of oxides and oxynitrides, this method's mean error, and its root-mean-square error in a change, were: density 1% low and 5% (45 cases); Young's modulus 18% low and 21% (29 cases); index 1% high and 3% (34 cases); dielectric constant κ 3% low and 37% (76 cases); Tauc gap 13% low and 23% (31 cases, and 1 with no value). Over amorphous materials of all sorts, they were 1% high and 2% for 50 bond lengths, and 1% high and 13% for 53 coordination numbers. No formation energy or thermal conductivity was compared.", "properties": {"density": {"bar": "met", "least_change_taken_as_resolved": "12%"}, "Young's modulus": {"bar": "missed, with an error in a change of 21% (23% among films), against a bar of 11% and 64% for predicting no change", "least_change_taken_as_resolved": "26%"}, "refractive index": {"bar": "missed, with an error in a change of 4.1% among films, against a bar of 3.5% and 19% for predicting no change", "least_change_taken_as_resolved": "7%"}, "dielectric constant κ": {"bar": "missed, with an error in a change of 37% (45% among films), against a bar of 15% and 90% for predicting no change", "least_change_taken_as_resolved": "57%"}, "Tauc gap": {"bar": "missed, with an error in a change of 23%, against a bar of 9% and 39% for predicting no change", "least_change_taken_as_resolved": "26%"}, "mean bond length": {"bar": "missed, with an error in a change of 2.7% among films, against a bar of 2% and 22% for predicting no change", "least_change_taken_as_resolved": "4%"}, "mean coordination number": {"bar": "missed, with an error in a change of 13% (15% among films), against a bar of 10% and 69% for predicting no change", "least_change_taken_as_resolved": "17%"}}}, "known_limit": "In the comparison with measurements, five of nine films with much La or Zr had a calculated κ of 1.6 to 1.8 times the measured one, though two of LaLuO₃ had a third too little. So a rise in κ that comes from adding either may not be real.", "atoms_in_the_cell": {"Hf": 17, "N": 26, "O": 37, "Zr": 21}, "density_g_per_cm3": 7.444, "youngs_modulus_gpa": 167.232, "mean_coordination": 5.947, "mean_bond_length_angstrom": 2.134, "formation_energy_ev_per_atom": -2.823, "bulk_modulus_gpa": 149.735, "shear_modulus_gpa": 63.642, "failures": [], "structure_from_the_learned_potential": {"cubic_cell_side_angstrom": 10.97, "positions_angstrom": {"Hf": [[3.561, 4.246, 10.281], [7.93, 2.297, 5.312], [1.461, 6.653, 3.876], [8.305, 7.819, 5.64], [6.211, 5.47, 4.955], [9.873, 7.66, 10.54], [5.301, 10.223, 7.368], [8.819, 4.839, 6.818], [6.579, 5.686, 0.111], [2.835, 5.043, 6.977], [4.512, 9.952, 3.917], [2.863, 7.79, 9.362], [10.222, 9.206, 2.267], [2.201, 9.543, 1.487], [8.141, 0.239, 10.717], [2.087, 1.039, 3.687], [4.731, 2.016, 5.281]], "N": [[6.043, 7.587, 1.132], [4.656, 8.8, 8.784], [7.26, 6.109, 6.668], [3.667, 6.033, 8.733], [9.071, 1.394, 3.834], [1.515, 9.054, 8.146], [0.697, 2.617, 3.255], [3.391, 0.02, 2.35], [0.902, 10.916, 5.106], [5.602, 2.084, 1.93], [9.851, 10.943, 9.311], [6.93, 8.876, 6.894], [7.915, 4.771, 1.401], [6.62, 6.957, 9.48], [10.951, 5.374, 3.116], [6.437, 0.998, 4.766], [8.682, 4.333, 4.76], [9.147, 9.103, 4.021], [9.18, 7.56, 1.569], [8.812, 10.568, 1.584], [6.234, 9.962, 2.958], [4.428, 2.345, 9.723], [7.431, 6.91, 3.956], [3.498, 0.406, 5.087], [4.737, 5.115, 0.709], [10.751, 3.106, 0.601]], "O": [[6.853, 4.038, 9.834], [3.177, 8.049, 0.368], [1.664, 5.016, 5.21], [9.777, 5.647, 10.506], [1.495, 7.871, 5.637], [3.074, 3.0, 1.127], [4.305, 9.092, 5.872], [3.258, 10.9, 7.756], [0.754, 7.056, 9.575], [3.508, 8.379, 3.084], [8.34, 1.996, 9.525], [2.162, 3.747, 8.701], [8.093, 9.151, 10.22], [9.447, 7.84, 8.545], [0.292, 9.162, 0.188], [9.822, 3.895, 8.693], [1.837, 5.055, 0.007], [5.205, 1.453, 7.276], [4.571, 5.855, 6.153], [6.003, 3.538, 4.554], [8.868, 0.73, 6.721], [10.237, 2.948, 6.361], [3.494, 3.186, 6.611], [7.472, 3.18, 7.165], [6.846, 0.038, 8.694], [0.646, 10.955, 2.233], [2.585, 5.654, 2.546], [3.417, 2.748, 3.825], [8.299, 1.953, 1.07], [1.024, 1.353, 8.448], [5.038, 5.672, 3.325], [1.029, 8.252, 2.668], [2.486, 10.803, 10.777], [9.825, 9.183, 6.56], [6.057, 10.911, 0.193], [0.888, 5.642, 7.545], [9.856, 6.494, 6.057]], "Zr": [[5.641, 7.048, 7.747], [8.881, 5.683, 2.878], [2.295, 9.819, 6.204], [9.887, 10.734, 5.106], [0.198, 7.579, 7.376], [6.068, 8.739, 10.38], [10.955, 3.885, 4.677], [7.133, 0.808, 2.731], [0.504, 4.978, 9.456], [8.852, 3.655, 10.869], [1.201, 4.064, 1.756], [4.227, 6.854, 1.88], [0.917, 10.511, 9.491], [8.517, 9.719, 8.094], [7.434, 8.441, 2.533], [9.991, 1.838, 8.139], [3.138, 1.887, 8.152], [4.353, 1.104, 0.696], [4.612, 3.732, 2.497], [10.16, 1.513, 2.043], [6.441, 2.323, 8.748]]}}, "structure_relaxed_by_dft": {"cubic_cell_side_angstrom": 10.963, "positions_angstrom": {"Hf": [[3.552, 4.238, 10.311], [7.854, 2.297, 5.283], [1.525, 6.665, 3.884], [8.314, 7.799, 5.649], [6.258, 5.432, 4.95], [9.868, 7.674, 10.526], [5.304, 10.232, 7.368], [8.817, 4.832, 6.845], [6.584, 5.673, 0.1], [2.837, 5.033, 6.981], [4.559, 9.976, 3.921], [2.87, 7.799, 9.373], [10.255, 9.19, 2.305], [2.217, 9.548, 1.464], [8.148, 0.24, 10.707], [2.059, 1.038, 3.657], [4.67, 2.006, 5.267]], "N": [[6.074, 7.542, 1.129], [4.647, 8.798, 8.764], [7.272, 6.119, 6.665], [3.656, 6.049, 8.73], [9.02, 1.388, 3.831], [1.515, 9.037, 8.143], [0.668, 2.632, 3.272], [3.409, 10.962, 2.355], [0.875, 10.891, 5.079], [5.6, 2.094, 1.934], [9.835, 10.93, 9.276], [6.92, 8.876, 6.879], [7.905, 4.761, 1.405], [6.614, 6.98, 9.473], [0.012, 5.397, 3.141], [6.366, 0.927, 4.74], [8.61, 4.352, 4.755], [9.137, 9.103, 4.02], [9.219, 7.553, 1.572], [8.871, 10.582, 1.576], [6.224, 9.93, 2.848], [4.426, 2.346, 9.718], [7.441, 6.915, 3.947], [3.442, 0.408, 5.079], [4.74, 5.117, 0.724], [10.744, 3.13, 0.601]], "O": [[6.833, 4.05, 9.798], [3.252, 8.076, 0.377], [1.695, 5.02, 5.211], [9.735, 5.662, 10.477], [1.515, 7.85, 5.651], [3.077, 2.995, 1.109], [4.31, 9.113, 5.863], [3.237, 10.89, 7.762], [0.742, 7.048, 9.568], [3.546, 8.352, 3.155], [8.319, 1.995, 9.526], [2.176, 3.754, 8.728], [8.089, 9.144, 10.234], [9.414, 7.81, 8.529], [0.317, 9.159, 0.177], [9.802, 3.893, 8.691], [1.832, 5.08, 0.035], [5.173, 1.469, 7.259], [4.592, 5.804, 6.167], [6.0, 3.488, 4.55], [8.831, 0.739, 6.707], [10.187, 2.982, 6.352], [3.443, 3.168, 6.592], [7.462, 3.177, 7.155], [6.835, 0.036, 8.671], [0.665, 10.96, 2.22], [2.635, 5.618, 2.575], [3.385, 2.746, 3.802], [8.3, 1.955, 1.061], [0.998, 1.367, 8.42], [5.092, 5.66, 3.329], [1.074, 8.234, 2.648], [2.5, 10.806, 10.762], [9.805, 9.163, 6.554], [6.084, 10.939, 0.19], [0.887, 5.617, 7.552], [9.865, 6.462, 6.06]], "Zr": [[5.634, 7.043, 7.732], [8.888, 5.664, 2.876], [2.3, 9.807, 6.194], [9.851, 10.735, 5.117], [0.194, 7.561, 7.386], [6.035, 8.728, 10.385], [0.001, 3.92, 4.706], [7.108, 0.782, 2.696], [0.5, 4.976, 9.477], [8.851, 3.649, 10.858], [1.205, 4.077, 1.782], [4.252, 6.867, 1.901], [0.924, 10.515, 9.47], [8.494, 9.692, 8.093], [7.454, 8.412, 2.507], [9.954, 1.84, 8.12], [3.115, 1.889, 8.156], [4.345, 1.121, 0.696], [4.615, 3.756, 2.517], [10.13, 1.506, 2.044], [6.427, 2.319, 8.734]]}}, "run_times": ["melt and quench on the learned potential PET-MAD-S 1.6 (with VASP's single points, to correct its pressure), 6 runs (98 to 101 atoms): 4,349 to 7,399 s each on 4 vCPUs (AMD EPYC, Intel Xeon).", "r²SCAN+rVV10 relaxation in VASP, 6 runs (98 to 101 atoms): 391 to 1,294 s each on 16 vCPUs (AMD EPYC, Intel Xeon).", "r²SCAN response to a field in VASP, 4 runs (98 to 101 atoms): 1,482 to 2,992 s each on 16 vCPUs (AMD EPYC, Intel Xeon).", "r²SCAN+rVV10 force constants in VASP, 4 runs (98 to 101 atoms): 663 to 1,148 s each on 16 vCPUs (AMD EPYC, Intel Xeon).", "r²SCAN+rVV10 elastic constants in VASP, 6 runs (98 to 101 atoms): 786 to 1,350 s each on 16 vCPUs (AMD EPYC, Intel Xeon).", "HSE06 levels in VASP, 4 runs (98 to 101 atoms): 282 to 394 s each on 16 vCPUs (AMD EPYC).", "r²SCAN optical spectrum in VASP, 4 runs (98 to 101 atoms): 513 to 799 s each on 16 vCPUs (AMD EPYC, Intel Xeon)."]}